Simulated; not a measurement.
{"formula": "NH4BH4", "space_group": "Pma2", "property": "effective masses", "method": {"name": "r²SCAN+rVV10 without spin–orbit coupling or phonons, as the bare bands' conductivity masses, averaged over each edge's carriers at 300 K", "program": "The DFT code and BoltzTraP2 26.3.1", "known_error": "We have no test on crystals of molecules, whose masses depend strongly on the functional, and whose real carriers often hop as small polarons."}, "notes": ["A carrier's mass is the harmonic mean over directions.", "The distance to the next band is the least at one k-point, among the states within 0.1 eV of the edge.", "Coordinates of k are in the reciprocal axes of the conventional cell.", "The remaining notes are on the crystal's structure and ground state.", "In a crystal of molecules, the gap in r²SCAN+rVV10 was typically 35 to 45% narrower than by G₀W₀ in our tests."], "values": {"electron_mass_mₑ": 0.56, "electron_masses_by_direction_mₑ": {"along b": 0.51, "along a": 0.54, "along c": 0.62}, "electron_density_of_states_mass_mₑ": 0.55, "effective_density_of_conduction_states_at_300_K_per_cm3": 1e+19, "conduction_bottom_at": "zone-boundary point k = (0, 0.5, 0)", "distance_to_the_next_conduction_band_eV": 1.53, "hole_mass_mₑ": 1.5, "hole_masses_by_direction_mₑ": {"along c": 0.56, "along a": 9.2, "along b": 15}, "hole_density_of_states_mass_mₑ": 5.3, "effective_density_of_valence_states_at_300_K_per_cm3": 3.1e+20, "valence_top_at": "zone-boundary point k = (0, 0.5, 0)", "distance_to_the_next_valence_band_eV": 0.0}, "structure": {"cell": {"a": 8.289, "b": 4.041, "c": 3.99}, "sites": [["N", "2a", 0, 0, 0], ["H", "2c", 0.25, 0.1774, 0.4932], ["H", "2c", 0.25, 0.4888, 0.878], ["H", "4d", 0.0776, 0.1332, 0.1487], ["H", "4d", 0.0659, 0.8407, 0.8515], ["H", "4d", 0.1301, 0.6041, 0.4595], ["B", "2c", 0.25, 0.4704, 0.572]], "relaxed_in": "r²SCAN+rVV10", "starting_structure": "a calculated one from the Materials Project"}, "ground_state": {"method": "r²SCAN+rVV10", "program": "dft", "energy_above_hull_meV_per_atom": 67, "magnetic_order": "none"}, "run_times": {"this_property": ["r²SCAN+rVV10 single point with band energies, 6 runs (20 atoms, 64 k-points): from 6 s (bands at 82 k-points) to 10 s (bands at 320 k-points) on 16 vCPUs (AMD EPYC), summing to 45 s.", "r²SCAN+rVV10 single point with band energies (20 atoms, 64 k-points, bands at 1 k-point): 6 s on 4 vCPUs (AMD EPYC).", "BoltzTraP2, band interpolation and Boltzmann transport (20 atoms, 6 bands, 696 irreducible k-points): 40 s on 4 vCPUs (Intel Xeon).", "Together these used 15 vCPU-minutes."]}}